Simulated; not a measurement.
{"formula": "CaPbSn2Cl8", "space_group": "P-1", "property": "relaxed structure and formation energy", "method": {"name": "r²SCAN+rVV10", "program": "dft"}, "notes": ["A learned potential took the relaxation's first steps, and DFT finished it. No distortion of lower symmetry was looked for, except any that an order of spins or orbitals brings, so the crystal may be unstable against one.", "The values with spin–orbit coupling rest on a further run, with no atom moved. All the others leave it out. In our tests on four compounds of Pb, formation energies lay 0.12 eV per atom below measured enthalpies on average without the coupling, and 0.03 below with it.", "The hull is built from a list of measured and predicted phases of these elements, in the same method. Most of those were relaxed by a learned potential and then loosely by DFT, which in a few left the potential's cell as it was.", "Without spin–orbit coupling, which lowers free atoms of Tl, Pb, Bi and Po, the cohesive energy is too high.", "A label such as Cl1 counts that element's sites, in the structure's order.", "The formation energy is relative to fcc Ca, fcc Pb, grey Sn and Cl₂ molecules.", "Our list of phases has no other structure of this formula, so none was compared.", "Without spin–orbit coupling, the gap in r²SCAN+rVV10 of a halide of Tl or Pb is typically about 10% too narrow.", "With spin–orbit coupling a gap in r²SCAN+rVV10 is usually too narrow, so it needn't be nearer the real one than the gap without."], "values": {"formation_energy_eV_per_atom": -1.627, "energy_above_hull_meV_per_atom": 51, "cohesive_energy_eV_per_atom": 3.52, "band_gap_eV": 3.51, "gap_is_direct": false, "least_direct_gap_eV": 3.63, "density_g_per_cm3": 3.63, "volume_Å3_per_atom": 29.28, "magnetic_order": "none", "formation_energy_with_spin_orbit_eV_per_atom": -1.595, "band_gap_with_spin_orbit_eV": 3.0, "least_direct_gap_with_spin_orbit_eV": 3.02, "dimensions_of_bonding": 3, "is_polar": false, "nearest_neighbours_Å": {"Sn–Cl": 2.62, "Ca–Cl": 2.74, "Pb–Cl": 2.86}, "neighbours": {"Ca": "6 Cl (2 at 2.74, 2 at 2.75 and 2 at 2.76 Å) [CaCl₆ octahedron, angles 79 to 101°]", "Pb": "6 Cl (2 at 2.86, 2 at 2.91 and 2 at 2.92 Å) [PbCl₆ octahedron, angles 74 to 106°]", "Sn": "6 Cl at 2.62 to 3.10 Å [SnCl₆ octahedron, uneven bonds, angles 76 to 115°]", "Cl1 and Cl2": "1 Ca at 2.75 to 2.76 Å, 1 Sn at 2.83 Å and 1 Pb at 2.91 to 2.92 Å", "Cl3": "2 Sn at 2.62 and 3.09 Å and 1 Ca at 2.74 Å", "Cl4": "2 Sn at 2.62 and 3.10 Å and 1 Pb at 2.86 Å"}, "lowest_mixture_of_other_formulas": [{"formula": "SnCl2", "space_group": "Pnma", "share_of_atoms": 0.5, "formation_energy_eV_per_atom": -1.218, "structure_is_from": "the Materials Project"}, {"formula": "PbCl2", "space_group": "Pnma", "share_of_atoms": 0.25, "formation_energy_eV_per_atom": -1.464, "structure_is_from": "the Materials Project"}, {"formula": "CaCl2", "space_group": "Pbca", "share_of_atoms": 0.25, "formation_energy_eV_per_atom": -2.808, "structure_is_by_analogy": true}], "energy_above_that_mixture_meV_per_atom": 51}, "structure": {"cell": {"a": 5.962, "b": 6.676, "c": 8.828, "alpha": 89.32, "beta": 90.2, "gamma": 89.88}, "sites": [["Ca", "1a", 0, 0, 0], ["Pb", "1b", 0, 0, 0.5], ["Sn", "2i", 0.5282, 0.4966, 0.7549], ["Cl", "2i", 0.2076, 0.8092, 0.7636], ["Cl", "2i", 0.2721, 0.8878, 0.2402], ["Cl", "2i", 0.2559, 0.3353, 0.9548], ["Cl", "2i", 0.2605, 0.3534, 0.5464]], "relaxed_in": "r²SCAN+rVV10", "before_relaxation": {"source": "a calculated one from the Alexandria database", "space_group": "P-1", "cell": {"a": 6.471, "b": 6.766, "c": 8.76, "alpha": 89.62, "beta": 89.87, "gamma": 89.41}, "sites": [["Ca", "1a", 0, 0, 0], ["Pb", "1b", 0, 0, 0.5], ["Sn", "2i", 0.4971, 0.4907, 0.755], ["Cl", "2i", 0.2046, 0.8136, 0.7619], ["Cl", "2i", 0.2411, 0.8555, 0.2388], ["Cl", "2i", 0.2663, 0.3209, 0.9737], ["Cl", "2i", 0.2747, 0.3354, 0.5275]]}}, "notes_on_the_results": {"notes": ["Through its 6 Cl, Ca shares edges with 2 Pb, and corners with 8 Sn. Through its 6 Cl, Pb shares edges with 2 Ca, and corners with 8 Sn. Through its 6 Cl, Sn shares edges with 2 Sn, and corners with 4 Ca and 4 Pb.", "The CaCl₂ in the mixture lies 10 meV per atom below a measured form, which is in space group Pnnm (COD 1011280).", "No moments survive from a start with parallel spins.", "The band gap is indirect, from the zone-boundary point k = (0, 0.5, 0.5) to a point near k = (0.22, −0.31, 0.01). The least direct gap lies at the zone-boundary point k = (0, 0.5, 0.5). Here k is in the reciprocal axes of the conventional cell."], "on_the_method": {"known_error": "On compounds with a large volume per atom in our tests, it missed measured formation enthalpies by 0.06 eV per atom and volumes by 1.7% on average. Its competing phases and elements may have used any of our builds. Put on one zero, their energies agreed within 0.13 meV per atom in nine of ten, but about one magnetic run in fifty ended in another state."}}, "run_times": {"relaxation_and_ground_state": ["The learned potential PET-MAD, first guess at the structure, which DFT may not use (12 atoms): 8 s on 4 vCPUs (AMD EPYC).", "r²SCAN+rVV10 single point, 2 runs (12 atoms): 5 s (120 k-points) and 9 s (24 k-points, spin-polarised) on 16 vCPUs.", "r²SCAN+rVV10 single point (12 atoms, 24 k-points): 12 s on 4 vCPUs (Intel Xeon).", "r²SCAN+rVV10 relaxation, 2 runs (12 atoms, 24 k-points): 19 s (10 steps) and 21 s (5 steps) on 16 vCPUs (Intel Xeon).", "r²SCAN+rVV10 single point with band energies, 3 runs (12 atoms, 24 k-points): from 3 s (bands at 30 k-points) to 12 s (bands at 108 k-points) on 16 vCPUs, summing to 20 s.", "r²SCAN+rVV10 single point with band energies (12 atoms, 24 k-points, bands at 15 k-points): 18 s on 4 vCPUs (Intel Xeon).", "r²SCAN+rVV10+SOC single point with band energies, 2 runs (12 atoms, 24 k-points): 13 s (with a search for the band edges over many further k-points) and 23 s (bands at 13 k-points) on 16 vCPUs (Intel Xeon).", "Together these used 32 vCPU-minutes."]}}